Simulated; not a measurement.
{"formula": "SrCa7Mg5", "space_group": "Imm2", "property": "plasma frequency and Fermi velocity", "method": {"name": "r²SCAN", "program": "The DFT code and BoltzTraP2 26.3.1", "known_error": "In our tests on 28 metals, its plasma frequencies missed the measured ones by 13% in the median and were mostly too high, most of all in the magnets Fe and FeSn, at 1.7 and 2.6 times the measured."}, "notes": ["BoltzTraP2 interpolated the bands from 12189 irreducible k-points. The sums over the Fermi surface are at 300 K, without spin–orbit coupling. The plasma frequency is Drude's, unscreened. All electrons are taken to have one mean free path λ, which isn't calculated. Correlations that make electrons heavier are left out."], "values": {"plasma_frequency_eV": 3.01, "rms_fermi_velocity_1e5_m_per_s": 3.77, "resistivity_times_mean_free_path_1e-16_ohm_m2": 22.4, "lowest_plasma_frequency_eV": 2.64, "highest_plasma_frequency_eV": 3.6, "resistivity_times_mean_free_path_along_best_axis_1e-16_ohm_m2": 17.3, "resistivity_times_mean_free_path_along_worst_axis_1e-16_ohm_m2": 26.5}, "structure": {"cell": {"a": 6.698, "b": 11.603, "c": 11.855}, "sites": [["Sr", "2a", 0, 0, 0], ["Ca", "2a", 0, 0, 0.3354], ["Ca", "2a", 0, 0, 0.6491], ["Ca", "2b", 0, 0.5, 0.2612], ["Ca", "4d", 0, 0.3031, 0.4944], ["Ca", "4d", 0, 0.3443, 0.9809], ["Mg", "2b", 0, 0.5, 0.7152], ["Mg", "8e", 0.2491, 0.2427, 0.2379]], "relaxed_in": "r²SCAN", "starting_structure": "a calculated one from the Alexandria database"}, "ground_state": {"method": "r²SCAN", "program": "dft", "energy_above_hull_meV_per_atom": 51, "magnetic_order": "none"}, "notes_on_the_results": {"notes": ["The plasma frequency is 3.60 eV along a, 2.70 along c and 2.64 along b, with a root mean square of 3.01. On their own k-mesh, these sums have 0.87 states per eV and atom at the Fermi level.", "The resistivity times λ is 17.3 × 10⁻¹⁶ Ω m² along a, 25.9 along c and 26.5 along b, with a harmonic mean of 22.4."]}, "run_times": {"this_property": ["r²SCAN single point with band energies, 20 runs (13 atoms, 96 k-points): from 15 s (bands at 89 k-points) to 4.7 min (bands at 2,032 k-points) on 16 vCPUs, summing to 43 min.", "BoltzTraP2, band interpolation and Boltzmann transport, 5 runs (13 atoms, 10 bands): from 3 s (37 irreducible k-points) to 14 s (1,462 irreducible k-points) on 4 vCPUs (AMD EPYC), summing to 29 s.", "BoltzTraP2, band interpolation and Boltzmann transport, 2 runs (13 atoms, 10 bands): 64 s (4,508 irreducible k-points) and 12 min (12,189 irreducible k-points) on 32 vCPUs.", "Together these used 19 vCPU-hours."]}}